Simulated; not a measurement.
{"formula": "La2CuTiS5", "space_group": "Cmc2_1", "property": "spontaneous polarisation and its reversal", "method": {"name": "r²SCAN, by the Berry phase along a path from a relaxed non-polar structure, at 0 K", "program": "The DFT code, with our own scripts for that structure, the path, the branch and the barrier", "known_error": "In our tests on 22 ferroelectric phases, the polarisation at 0 K was typically 28% from the one measured at finite temperature and usually too high, by half or more in all five with barriers under 5 meV per atom. At worst it was 6.6 times the measured one in SrBi₂Ta₂O₉ and 3.5 times in Sn₂P₂S₆, or 1.9 and 2.3 times other published values, which we took up only after seeing those misses. No measurement tests the barrier or the field."}, "notes": ["The polarisation is the change from the reference, a non-polar structure halfway to the reversed crystal, on the one branch that the Berry phase follows over 7 points of a path from there to the crystal, which are interpolated and not relaxed. It is the charge that this route carries, and one that moves other atoms, or turns whole molecules, can give another size or the opposite sign.", "The reference was relaxed with its symmetry held, and is given with its own axes, origin and order of sites.", "The reference is the top of the path. Another route could be easier.", "The ideal field comes from the path's steepest slope of the energy against the polarisation, with the whole crystal turning over at once. Real crystals switch at far lower fields, by moving the walls between domains, if they don't break down first.", "Of four far references that were found, DFT was given only the two that a learned potential, PET-OMat, chose after relaxing each itself. No value here is the potential's.", "References were sought only in the cell of the crystal's magnetic order. An antipolar order that needs a larger cell wasn't tried, and could lie far lower, even below the crystal.", "The remaining notes are on the crystal's structure and ground state.", "r²SCAN can choose the wrong magnetic order, or give one to a crystal that really has none."], "caution": "Some of these results are doubtful; see the notes after them.", "structure": {"cell": {"a": 3.908, "b": 16.566, "c": 11.48}, "sites": [["La", "4a", 0, 0.1168, 0], ["La", "4a", 0, 0.128, 0.3845], ["Cu", "4a", 0, 0.434, 0.2494], ["Ti", "4a", 0, 0.1914, 0.6823], ["S", "4a", 0, 0.0513, 0.6478], ["S", "4a", 0, 0.2922, 0.036], ["S", "4a", 0, 0.3055, 0.3294], ["S", "4a", 0, 0.3474, 0.6887], ["S", "4a", 0, 0.4983, 0.9208]], "relaxed_in": "r²SCAN", "starting_structure": "a calculated one from the Alexandria database"}, "values": {"spontaneous_polarisation_μC_per_cm2": 21.5, "switching_barrier_upper_bound_meV_per_atom": 83.8, "polar_well_depth_upper_bound_meV_per_atom": 83.8, "ideal_switching_field_upper_bound_MV_per_cm": 58.5, "its_components_along_the_axes_μC_per_cm2": {"c": 21.5}, "quanta_between_branches_μC_per_cm2": {"c": 49.5}, "shifts_along_the_polarisation_Å": {"La1": 0.16, "La2": 0.25, "Cu": 0.86, "Ti": 0.09, "S1": -0.31, "S2": 0.09, "S3": 0.1, "S4": 0.16, "S5": -0.04}, "reference_band_gap_eV": 0.68, "reference_energy_above_the_crystal_meV_per_atom": 83.8, "reference_structure": {"space_group": "Cmcm", "cell": {"a": 4.026, "b": 16.174, "c": 11.43}, "sites": [["La", "8f", 0, 0.3823, 0.0614], ["Cu", "4c", 0, 0.0905, 0.25], ["Ti", "4c", 0, 0.695, 0.25], ["S", "4a", 0, 0, 0], ["S", "4c", 0, 0.5351, 0.25], ["S", "4c", 0, 0.8468, 0.25], ["S", "8f", 0, 0.1992, 0.1035]]}}, "ground_state": {"method": "r²SCAN", "program": "dft", "energy_above_hull_meV_per_atom": 14, "magnetic_order": "antiferromagnetic"}, "notes_on_the_results": {"notes": ["The shifts of the crystal's sites run from the reference to the crystal, and are measured from the mean of the S atoms. The largest shift in any direction is 0.95 Å, of Cu.", "The path has a gap at every point that was calculated.", "The search went on to far references, which take a large shear, or a shift of over 1.2 Å for some atom or 0.56 Å as a root mean square. Their paths' values are printed only for comparison, since a real crystal may well not switch by so long a route.", "A far one, in space group Pmma, lies 256 meV per atom above the crystal. Its unrelaxed path's barrier is 256 meV per atom, and it carries 21.5 μC/cm².", "A far one, in space group P2_1/m, lies 263 meV per atom above the crystal. It gives no polarisation, since it came out with no gap, or one under 0.15 eV, which in a magnet may be a failing of the calculation.", "The remaining notes are on the crystal's structure and ground state.", "Without a U, the gap in r²SCAN of a compound with moments on an open d shell can be several times too narrow."]}, "run_times": {"this_property": ["r²SCAN relaxation, 6 runs (36 atoms, spin-polarised): from 34 s (24 k-points, 2 steps) to 4.1 min (36 k-points, 14 steps) on 16 vCPUs (AMD EPYC), summing to 12 min.", "r²SCAN single point, 2 runs (36 atoms, spin-polarised): 41 s (60 k-points) and 2.2 min (126 k-points) on 16 vCPUs (AMD EPYC).", "r²SCAN single point with band energies, 6 runs (36 atoms, spin-polarised): from 55 s (54 k-points, bands at 6 k-points) to 1.9 min (54 k-points, bands at 53 k-points) on 16 vCPUs (AMD EPYC), summing to 9.8 min.", "r²SCAN single point with Berry-phase polarisation, 27 runs (36 atoms, 36 k-points, spin-polarised): 39 to 63 s each on 16 vCPUs (AMD EPYC), summing to 23 min.", "The learned potential PET-OMat, screening of polarisation-switching paths (36 atoms, 4 paths): 44 s on 4 vCPUs (AMD EPYC).", "Together these used 13 vCPU-hours."]}}